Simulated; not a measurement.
{"formula": "Sr2InGa3Al4", "space_group": "P-4m2", "property": "electric field gradients and quadrupole couplings", "method": {"name": "r²SCAN", "program": "dft", "known_error": "In our tests on 74 crystals, 83 quadrupole couplings of various elements lay typically 10% from the measured ones, and within 25% four times in five, though small ones can be far off."}, "notes": ["The gradients are for atoms at rest. Vzz is the tensor's principal value of largest size. A coupling is the size of eQVzz/h, for the isotope's tabulated quadrupole moment Q (Stone, IAEA, INDC(NDS)-0833, 2021). A site's number counts its element's sites in the structure's order.", "Spin–orbit coupling is left out, which can move the gradients at and beside In. In our tests it moved some heavy elements' by next to nothing, and Bi's in Bi₂Se₃ by over half."], "caution": "Some of these results are doubtful; see the notes after them.", "values": {"sites": {"Sr": {"Vzz_1e21_V_per_m2": 1.92, "asymmetry": 0.11, "isotope": "87Sr", "quadrupole_coupling_size_MHz": 14.1, "highest_NQR_line_MHz": 2.35}, "In": {"Vzz_1e21_V_per_m2": -11.1, "asymmetry": 0.0, "isotope": "115In", "quadrupole_coupling_size_MHz": 208, "highest_NQR_line_MHz": 34.6}, "Ga1": {"Vzz_1e21_V_per_m2": -6.5, "asymmetry": 0.0, "isotope": "69Ga", "quadrupole_coupling_size_MHz": 26.9, "highest_NQR_line_MHz": 13.4}, "Ga2": {"Vzz_1e21_V_per_m2": -1.45, "asymmetry": 0.0, "isotope": "69Ga", "quadrupole_coupling_size_MHz": 6.0, "highest_NQR_line_MHz": 3.0}, "Al1": {"Vzz_1e21_V_per_m2": -1.59, "asymmetry": 0.0, "Vzz_axis": "along c", "isotope": "27Al", "quadrupole_coupling_size_MHz": 5.65, "highest_NQR_line_MHz": 1.7}, "Al2": {"Vzz_1e21_V_per_m2": -1.67, "asymmetry": 0.0, "Vzz_axis": "along c", "isotope": "27Al", "quadrupole_coupling_size_MHz": 5.9, "highest_NQR_line_MHz": 1.77}, "Al3": {"Vzz_1e21_V_per_m2": 0.96, "asymmetry": 0.88, "Vzz_axis": "at right angles to c", "isotope": "27Al", "quadrupole_coupling_size_MHz": 3.39, "highest_NQR_line_MHz": 0.913}}}, "structure": {"cell": {"a": 4.492, "c": 11.004}, "sites": [["Sr", "2g", 0, 0.5, 0.2535], ["In", "1a", 0, 0, 0], ["Ga", "1b", 0.5, 0.5, 0], ["Ga", "2g", 0, 0.5, 0.63], ["Al", "1c", 0.5, 0.5, 0.5], ["Al", "1d", 0, 0, 0.5], ["Al", "2g", 0, 0.5, 0.8606]], "relaxed_in": "r²SCAN", "starting_structure": "a calculated one from the Alexandria database"}, "ground_state": {"method": "r²SCAN", "program": "dft", "energy_above_hull_meV_per_atom": 45, "magnetic_order": "none"}, "notes_on_the_results": {"notes": ["By Löwdin's projections, Al1's p orbital along the axis of Vzz holds 0.73 electrons, and the two across it 0.61 each on average; Al2's p orbital along the axis of Vzz holds 0.73 electrons, and the two across it 0.61 each on average; Al3's p orbital along the axis of Vzz holds 0.69 electrons, and the two across it 0.72 each on average. These counts move charge from anions to cations, so they compare only between sites with like neighbours, and to about 0.03 electron. In our tests an imbalance of under 0.2 electron followed the gradient poorly.", "At Sr, In, Ga1 and Ga2, a coarser mesh of k-points may change the gradient by up to a quarter, or by 0.04 × 10²¹ V/m² where it is small.", "Where the asymmetry is near 1, Vzz's sign and axis say little."]}, "run_times": {"this_property": ["r²SCAN single point with electric field gradients (10 atoms, 1,690 k-points): 19 s on 16 vCPUs (AMD EPYC).", "r²SCAN single point with electric field gradients (10 atoms, 784 k-points): 32 s on 4 vCPUs (AMD EPYC).", "r²SCAN single point (10 atoms, 384 k-points): 27 s on 4 vCPUs (AMD EPYC).", "Together these used 9.0 vCPU-minutes."]}}